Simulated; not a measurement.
{"formula": "Y4ZnN2S", "space_group": "P-6m2", "property": "electric field gradients and quadrupole couplings", "method": {"name": "r²SCAN", "program": "dft", "known_error": "In our tests on 74 crystals, 83 quadrupole couplings of various elements lay typically 10% from the measured ones, and within 25% four times in five, though small ones can be far off."}, "notes": ["The gradients are for atoms at rest. Vzz is the tensor's principal value of largest size. A coupling is the size of eQVzz/h, for the isotope's tabulated quadrupole moment Q (Stone, IAEA, INDC(NDS)-0833, 2021). A site's number counts its element's sites in the structure's order."], "caution": "Some of these results are doubtful; see the notes after them.", "structure": {"cell": {"a": 3.587, "c": 13.501}, "sites": [["Y", "2g", 0, 0, 0.36], ["Y", "2h", "1/3", "2/3", 0.163], ["Zn", "1a", 0, 0, 0], ["N", "2i", "2/3", "1/3", 0.2706], ["S", "1d", "1/3", "2/3", 0.5]], "relaxed_in": "r²SCAN", "starting_structure": "a calculated one from the Open Quantum Materials Database"}, "values": {"sites": {"Y1": {"Vzz_1e21_V_per_m2": 0.86, "asymmetry": 0.0}, "Y2": {"Vzz_1e21_V_per_m2": 1.46, "asymmetry": 0.0}, "Zn": {"Vzz_1e21_V_per_m2": -8.91, "asymmetry": 0.0, "isotope": "67Zn", "quadrupole_coupling_size_MHz": 26.3, "highest_NQR_line_MHz": 7.88}, "N": {"Vzz_1e21_V_per_m2": 0.06, "asymmetry": 0.0, "Vzz_axis": "along c", "isotope": "14N", "quadrupole_coupling_size_MHz": 0.029, "highest_NQR_line_MHz": 0.021}, "S": {"Vzz_1e21_V_per_m2": 2.53, "asymmetry": 0.0, "isotope": "33S", "quadrupole_coupling_size_MHz": 4.24, "highest_NQR_line_MHz": 2.12}}}, "ground_state": {"method": "r²SCAN", "program": "dft", "energy_above_hull_meV_per_atom": 113, "magnetic_order": "none"}, "notes_on_the_results": {"notes": ["At N, a coarser mesh of k-points changes the gradient by 14%.", "By Löwdin's projections, N's p orbital along the axis of Vzz holds 1.42 electrons, and the two across it 1.42 each on average. These counts move charge from anions to cations, so they compare only between sites with like neighbours, and to about 0.03 electron. In our tests an imbalance of under 0.2 electron followed the gradient poorly.", "At Y1, Y2, Zn and S, a coarser mesh of k-points may change the gradient by up to a quarter, or by 0.04 × 10²¹ V/m² where it is small."]}, "run_times": {"this_property": ["r²SCAN single point with electric field gradients (8 atoms, 3,174 k-points): 33 s on 16 vCPUs (Intel Xeon).", "r²SCAN single point with electric field gradients (8 atoms, 1,500 k-points): 58 s on 4 vCPUs (Intel Xeon).", "r²SCAN single point (8 atoms, 784 k-points): 26 s on 4 vCPUs (Intel Xeon).", "Together these used 14 vCPU-minutes."]}}